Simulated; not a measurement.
{"formula": "La4Pd", "space_group": "I4/m", "property": "electric field gradients and quadrupole couplings", "method": {"name": "r²SCAN", "program": "our DFT code", "known_error": "These runs use our DFT code's usual PAW data, as the ground state did."}, "notes": ["The gradients are for atoms at rest. Vzz is the tensor's principal value of largest size. A coupling is the size of eQVzz/h, for the isotope's tabulated quadrupole moment Q (Stone, IAEA, INDC(NDS)-0833, 2021).", "The gradients are those of the magnetic state, whose order, uneven filling of the orbitals or slight distortion can give a site a gradient or an asymmetry that the structure's symmetry forbids. Where it makes a site's atoms differ, the largest is given. An NQR line leaves out the hyperfine field of that order, which would split it."], "caution": "Some of these results are doubtful; see the notes after them.", "values": {"sites": {"La": {"Vzz_1e21_V_per_m2": 6.68, "asymmetry": 0.34, "Vzz_axis": "at right angles to c", "isotope": "139La", "quadrupole_coupling_size_MHz": 33.3, "highest_NQR_line_MHz": 7.05}, "Pd": {"Vzz_1e21_V_per_m2": 3.56, "asymmetry": 0.0, "isotope": "105Pd", "quadrupole_coupling_size_MHz": 56.8, "highest_NQR_line_MHz": 17.0}}}, "structure": {"cell": {"a": 9.326, "c": 3.8}, "sites": [["La", "8h", 0.2406, 0.4262, 0], ["Pd", "2a", 0, 0, 0]], "relaxed_in": "r²SCAN", "starting_structure": "a calculated one from the Alexandria database"}, "ground_state": {"method": "r²SCAN", "program": "our DFT code", "energy_above_hull_meV_per_atom": null, "magnetic_order": "antiferromagnetic"}, "notes_on_the_results": {"notes": ["The gradient at Pd is what is left of large parts that cancel. In our repeats of gradients over 0.3 × 10²¹ V/m² that passed our other checks, our DFT code's and VASP's sizes differed by over a quarter at 3 of 36 sites of Pd.", "At Pd, a coarser mesh of k-points may change the gradient by up to a quarter, or by 0.04 × 10²¹ V/m² where it is small.", "The remaining notes are on the crystal's structure and ground state.", "DFT often gives a metal weak moments that the real one lacks, so this one's may not be real.", "We don't give the energy above the hull, which is in doubt."]}, "run_times": {"this_property": ["Our DFT code, r²SCAN single point with electric field gradients (5 atoms, 3,000 k-points, spin-polarised): 7.0 min on 16 vCPUs (Intel Xeon).", "Our DFT code, r²SCAN single point with electric field gradients on a coarser k-mesh as a check (5 atoms, 1,296 k-points, spin-polarised): 6.3 min on 4 vCPUs (Intel Xeon).", "Together these used 2.3 vCPU-hours."]}}